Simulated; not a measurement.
{"formula": "C11H12BrClN2O2", "space_group": "P-1", "property": "orbital make-up of the electronic states", "method": {"name": "r²SCAN+rVV10, with Löwdin's projections of the states", "program": "our DFT code", "known_error": "In our tests on 61 crystals, our DFT code and VASP agreed within 0.05 eV on a centre and 1 point on a share nine times in ten, but another choice of orbitals often changes a share by 10 to 60% of itself, and typically moves a centre by 0.1 eV, or by 0.3 for an early metal's d and 0.7 for a metal's p."}, "notes": ["Our DFT code projects the states on free atoms' orbitals, made orthogonal by Löwdin's method, and our own script averages over energy, so counts and shares are approximate.", "A shell's centre is the mean energy of the middle 80% of its filled states, over all its element's atoms, and its marks are the means around their 10% and 90% points. Its count includes its share of the bonds, so a formally empty shell has one too.", "Energies are from the valence-band top, and states are counted down to −12 eV. A shell may have gaps between its marks, so its centre is a mean and needn't be a level. Weight in a distant band can pull a mark far out, and the centre too.", "The shares of the highest filled and the lowest empty state are means over any states that are degenerate with them. Those within 0.3 eV can differ, since a flatter band nearby can outweigh that state.", "The rest of the states lies in shells that aren't named, such as most elements' outer s, or in no orbital, as between the atoms.", "These states are calculated without spin–orbit coupling, which would split Br 4p.", "The remaining notes are on the crystal's structure and ground state.", "In a crystal of molecules, the gap in r²SCAN+rVV10 was typically 35 to 45% narrower than by G₀W₀ in our tests."], "caution": "Some of these results are doubtful; see the notes after them.", "values": {"filled_shells": {"C 2p": {"electrons_per_atom": 2.7, "centre_eV": -4.88, "lower_mark_eV": -9.5, "upper_mark_eV": -0.7}, "H 1s": {"electrons_per_atom": 0.6, "centre_eV": -6.25, "lower_mark_eV": -9.8, "upper_mark_eV": -3.3}, "O 2p": {"electrons_per_atom": 4.8, "centre_eV": -3.65, "lower_mark_eV": -7.3, "upper_mark_eV": -0.6}, "N 2p": {"electrons_per_atom": 3.3, "centre_eV": -6.18, "lower_mark_eV": -10.8, "upper_mark_eV": -2.2}, "Br 4p": {"electrons_per_atom": 5.0, "centre_eV": -1.98, "lower_mark_eV": -5.1, "upper_mark_eV": -0.4}, "Cl 3p": {"electrons_per_atom": 5.7, "centre_eV": -0.8, "lower_mark_eV": -1.5, "upper_mark_eV": -0.5}}, "shares_within_0.3_eV_of_the_valence_band_top_percent": {"C 2p": 54, "Br 4p": 27, "O 2p": 13, "Cl 3p": 3, "N 2p": 1, "the rest": 1}, "shares_within_0.3_eV_of_the_conduction_band_bottom_percent": {"C 2p": 72, "O 2p": 19, "H 1s": 2, "Br 4p": 2, "the rest": 4}, "shares_of_the_highest_filled_state_percent": {"C 2p": 53, "Br 4p": 37, "O 2p": 8, "Cl 3p": 1, "the rest": 1}, "shares_of_the_lowest_empty_state_percent": {"C 2p": 72, "O 2p": 20, "H 1s": 2, "Br 4p": 2, "the rest": 5}}, "structure": {"cell": {"a": 6.58, "b": 7.146, "c": 13.924, "alpha": 99.75, "beta": 98.08, "gamma": 105.44}, "sites": [["C", "2i", 0.011, 0.3775, 0.3349], ["C", "2i", 0.1123, 0.3717, 0.7401], ["C", "2i", 0.169, 0.4889, 0.8476], ["C", "2i", 0.2161, 0.1868, 0.9078], ["C", "2i", 0.2114, 0.3841, 0.927], ["C", "2i", 0.2194, 0.6883, 0.566], ["C", "2i", 0.2588, 0.0957, 0.9855], ["C", "2i", 0.2529, 0.4897, 0.0255], ["C", "2i", 0.2617, 0.5446, 0.611], ["C", "2i", 0.2981, 0.2039, 0.0824], ["C", "2i", 0.2978, 0.4011, 0.1036], ["H", "2i", 0.0494, 0.7332, 0.2724], ["H", "2i", 0.0327, 0.1697, 0.4214], ["H", "2i", 0.1417, 0.376, 0.2966], ["H", "2i", 0.1886, 0.1014, 0.8325], ["H", "2i", 0.2254, 0.2888, 0.7239], ["H", "2i", 0.26, 0.9426, 0.97], ["H", "2i", 0.2525, 0.6434, 0.0401], ["H", "2i", 0.2928, 0.7577, 0.5115], ["H", "2i", 0.2889, -0.0146, 0.4117], ["H", "2i", 0.3344, 0.4863, 0.1795], ["H", "2i", 0.3047, 0.1023, 0.5183], ["H", "2i", 0.3808, 0.4665, 0.6064], ["O", "2i", 0.1717, 0.6624, 0.8649], ["O", "2i", 0.207, 0.0479, 0.4536], ["N", "2i", 0.05, 0.7344, 0.6012], ["N", "2i", 0.1146, 0.5041, 0.6719], ["Br", "2i", 0.3559, 0.0764, 0.1876], ["Cl", "2i", 0.4585, 0.7948, 0.3446]], "relaxed_in": "r²SCAN+rVV10", "starting_structure": "a measured one from the Crystallography Open Database"}, "ground_state": {"method": "r²SCAN+rVV10", "program": "our DFT code", "energy_above_hull_meV_per_atom": 255, "magnetic_order": "none"}, "notes_on_the_results": {"notes": ["What a shell has below the lowest energy that is counted, as in the 2s bands of N, O and F, is left out, so its count can be short. That limit may run through a band here, so the marks and centres of N 2p may depend on it.", "The remaining notes are on the crystal's structure and ground state.", "The crystal's relaxation moved far from the starting structure.", "Its volume ends 6% smaller than in the measured structure from which it began. The calculation leaves out thermal and zero-point expansion."]}, "run_times": {"this_property": ["Our DFT code, r²SCAN+rVV10 single point with density of states (58 atoms, 48 k-points, 405-point k-mesh for the density of states): 2.2 min on 16 vCPUs (AMD EPYC)."]}}